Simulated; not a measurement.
{"formula": "LaAg(SO4)2", "space_group": "P-3m1", "property": "relaxed structure and formation energy", "method": {"name": "r²SCAN", "program": "dft", "known_error": "On oxides and halides in our tests, it missed measured formation enthalpies by 0.07 eV per atom and volumes by 1% on average. Its competing phases and elements may have used any of our builds. Put on one zero, their energies agreed within 0.13 meV per atom in nine of ten, but about one magnetic run in fifty ended in another state."}, "notes": ["A learned potential took the relaxation's first steps, and DFT finished it. No distortion of lower symmetry was looked for, except any that an order of spins or orbitals brings, so the crystal may be unstable against one.", "The hull is built from a list of measured and predicted phases of these elements, in the same method. Most of those were relaxed by a learned potential and then loosely by DFT, which in a few left the potential's cell as it was.", "In our tests the cohesive energies of 22 transition metals missed by 0.4 eV per atom on average, and a compound carries its elements' errors in proportion.", "A label such as O1 counts that element's sites, in the structure's order.", "r²SCAN puts Cu's and Ag's filled d levels too high, so such a compound's gap is typically 0.8 to 1.5 eV too narrow, and can close."], "values": {"formation_energy_eV_per_atom": -1.914, "energy_above_hull_meV_per_atom": 45, "cohesive_energy_eV_per_atom": 4.87, "band_gap_eV": 3.95, "gap_is_direct": true, "least_direct_gap_eV": 3.95, "density_g_per_cm3": 4.04, "volume_Å3_per_atom": 15.02, "magnetic_order": "none", "dimensions_of_bonding": 3, "is_polar": false, "nearest_neighbours_Å": {"S–O": 1.48, "Ag–O": 2.48, "La–O": 2.53}, "neighbours": {"Ag": "6 O at 2.48 Å", "La": "12 O (6 at 2.53 and 6 at 3.00 Å)", "S": "4 O (3 at 1.48 and 1 at 1.50 Å)", "O1": "1 S at 1.50 Å and 3 La at 3.00 Å", "O2": "1 S at 1.48 Å, 1 Ag at 2.48 Å and 1 La at 2.53 Å"}, "shortest_distances_of_other_pairs_Å": {"La–S": 3.35, "Ag–La": 3.85}, "lowest_mixture_of_other_formulas": [{"formula": "La2(SO4)3", "space_group": "C2/c", "share_of_atoms": 0.708, "formation_energy_eV_per_atom": -2.341, "structure_is_by_analogy": true}, {"formula": "Ag2SO4", "space_group": "Fddd", "share_of_atoms": 0.292, "formation_energy_eV_per_atom": -0.986, "structure_is_from": "the Materials Project"}], "energy_above_that_mixture_meV_per_atom": 32}, "structure": {"cell": {"a": 5.2, "c": 7.7}, "sites": [["Ag", "1a", 0, 0, 0], ["La", "1b", 0, 0, 0.5], ["S", "2d", "1/3", "2/3", 0.3055], ["O", "2d", "1/3", "2/3", 0.4998], ["O", "6i", 0.1777, 0.8223, 0.2456]], "relaxed_in": "r²SCAN", "before_relaxation": {"source": "a calculated one from the Alexandria database", "space_group": "P-3m1", "cell": {"a": 5.254, "c": 7.774}, "sites": [["Ag", "1a", 0, 0, 0], ["La", "1b", 0, 0, 0.5], ["S", "2d", "1/3", "2/3", 0.3076], ["O", "2d", "1/3", "2/3", 0.5011], ["O", "6i", 0.178, 0.822, 0.2478]]}}, "notes_on_the_results": {"notes": ["Through its 6 O, Ag shares faces with 2 La, and corners with 6 S. Through its 12 O, La shares faces with 2 Ag, and edges with 6 La and 6 S. Through its 4 O, S shares edges with 3 La, and corners with 3 Ag.", "The formation energy is relative to fcc Ag, double hcp La, orthorhombic S₈ and O₂ molecules.", "The crystal lies 45 meV per atom above another structure of this formula, one built by analogy with a form of NaLaS₂O₈, in space group P-1. That structure has a formation energy of −1.958 eV per atom and 12.8 Å³ per atom, and is listed with 24 atoms in its primitive cell. On its own mesh of k-points, that structure's gap is 4.1 eV in r²SCAN.", "No moments survive from a start with parallel spins.", "The band gap is direct, at M. The conduction bands are as low at K, to within 0.01 eV."]}, "run_times": {"relaxation_and_ground_state": ["The learned potential PET-MAD, first guess at the structure, which DFT may not use (12 atoms): 17 s on 4 vCPUs (AMD EPYC).", "r²SCAN single point, 2 runs (12 atoms): 13 s (75 k-points, spin-polarised) and 14 s (240 k-points) on 4 vCPUs (Intel Xeon).", "r²SCAN relaxation (12 atoms, 75 k-points, 6 steps): 28 s on 4 vCPUs (Intel Xeon).", "r²SCAN single point with band energies, 2 runs (12 atoms, 75 k-points): 16 s (bands at 23 k-points) and 22 s (bands at 61 k-points) on 4 vCPUs (Intel Xeon).", "Together these used 7.3 vCPU-minutes."]}}